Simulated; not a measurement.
{"material": "amorphous Sb₂₄As₂₁Ge₁₆Se₃₉", "family": "selector and phase-change alloys", "design": {"base": "Se", "second": "As", "second_percent": 21, "third": "Ge", "third_percent": 16, "fourth": "Sb", "fourth_percent": 24}, "nominal_atomic_percent": {"As": 21.0, "Ge": 16.0, "Sb": 24.0, "Se": 39.0}, "method": "One cell of this glass, which learned potentials quenched from the melt and DFT then relaxed. One cell's values scatter about the glass's. The melts were cooled under a load, which was chosen to bring six trial glasses near their measured densities. So fast a quench leaves more disorder than a real glass has, and the composition may really crystallise or unmix. VASP then calculated the cells in r²SCAN+rVV10 at one k-point, without spin. A cell counts as relaxed if no force is over 0.15 eV/Å. A learned potential proposes how the ions follow a strain or a field, and directions in which it slides are pinned. That can leave one cell's modulus a fifth too high. The moduli are Voigt's averages, an upper bound. Neighbours are counted within 0.4 Å of the sum of their covalent radii but not across four-membered rings, and their means are over the atoms. The mean bond length averages each kind of bond's median. The formation energy is from the elements' crystals and molecules, whose runs had their own cutoff and k-meshes, with no correction. The electrons' responses are plain r²SCAN's. The spectrum is of independent electrons on a finer mesh, with the empty bands raised by HSE06's shift. Tauc's line is fitted where α is 100,000 to 400,000 per cm. The index is at 1550 nm, from that spectrum alone. The index leaves out the defects' absorption, below the Tauc gap or under 0.25 eV in r²SCAN. A nearly gapless cell's index can be a fifth from the others'.", "check_against_measurements": {"summary": "Against measurements on chalcogenide films and glasses, this method's mean error, and its root-mean-square error in a change, were: density 3% low and 4% (32 cases, and 1 with no value); Young's modulus 14% low and 20% (32 cases); index 7% high and 11% (18 cases); dielectric constant κ 4% high and 24% (8 cases, and 2 with no value); Tauc gap 22% low and 29% (27 cases). Over amorphous materials of all sorts, they were 1% high and 2% for 50 bond lengths, and 1% high and 13% for 53 coordination numbers. Between like materials the Tauc gap did no better than predicting no change. There were too few cases to judge dielectric constant κ. No formation energy or thermal conductivity was compared.", "properties": {"density": {"bar": "met", "least_change_taken_as_resolved": "10%"}, "Young's modulus": {"bar": "missed, with an error in a change of 20%, against a bar of 13% and 44% for predicting no change", "least_change_taken_as_resolved": "22%"}, "refractive index": {"bar": "missed, with an error in a change of 11%, against a bar of 3.5% and 22% for predicting no change", "least_change_taken_as_resolved": "13%"}, "mean bond length": {"bar": "missed, with an error in a change of 2.7% among films, against a bar of 2% and 22% for predicting no change", "least_change_taken_as_resolved": "4%"}, "mean coordination number": {"bar": "missed, with an error in a change of 13% (15% among films), against a bar of 10% and 69% for predicting no change", "least_change_taken_as_resolved": "17%"}}, "failed": {"Tauc gap, between like materials": "an error in a change of 29%, against a bar of 9% and 24% for predicting no change"}}, "atoms_in_the_cell": {"As": 21, "Ge": 16, "Sb": 25, "Se": 40}, "density_g_per_cm3": 5.007, "youngs_modulus_gpa": 24.414, "mean_coordination": 2.804, "mean_bond_length_angstrom": 2.549, "formation_energy_ev_per_atom": -0.073, "bulk_modulus_gpa": 17.431, "shear_modulus_gpa": 9.638, "failures": [], "structure_from_the_learned_potential": {"cubic_cell_side_angstrom": 14.301, "positions_angstrom": {"As": [[10.561, 13.694, 1.045], [13.531, 11.036, 3.774], [13.164, 11.483, 1.381], [3.629, 13.603, 3.597], [10.969, 13.982, 3.475], [8.838, 4.641, 8.039], [0.464, 7.685, 1.667], [8.551, 2.52, 2.375], [4.037, 7.817, 13.103], [7.231, 13.468, 2.51], [8.409, 0.556, 0.867], [9.424, 2.07, 10.956], [0.296, 11.857, 11.308], [11.641, 1.304, 14.252], [6.067, 10.455, 7.889], [13.907, 11.199, 9.075], [12.954, 0.586, 4.606], [1.432, 3.316, 3.798], [1.621, 8.347, 13.092], [0.37, 13.082, 4.475], [1.536, 13.637, 2.375]], "Ge": [[5.824, 11.324, 12.285], [2.953, 1.5, 4.462], [13.751, 2.208, 2.937], [11.344, 11.812, 4.545], [4.916, 0.776, 11.26], [7.34, 3.277, 11.148], [1.549, 9.906, 8.284], [0.705, 6.647, 11.541], [2.424, 4.876, 0.14], [11.311, 8.636, 3.183], [12.224, 12.787, 12.291], [10.723, 3.134, 1.335], [5.885, 3.462, 9.175], [4.512, 9.782, 6.087], [13.01, 8.883, 9.323], [7.372, 11.16, 1.312]], "Sb": [[11.461, 1.815, 7.864], [12.47, 8.985, 0.809], [8.909, 0.702, 8.685], [7.302, 2.6, 7.151], [1.466, 11.476, 0.811], [4.605, 12.661, 8.406], [12.834, 8.263, 5.342], [7.627, 6.888, 8.879], [5.678, 5.942, 5.735], [1.996, 4.658, 9.969], [4.971, 14.295, 1.406], [14.155, 1.537, 11.629], [7.744, 5.057, 14.268], [8.885, 1.037, 4.571], [1.625, 13.991, 10.314], [7.211, 11.882, 5.853], [4.409, 8.202, 1.437], [9.795, 11.121, 8.362], [0.535, 3.082, 6.405], [10.814, 3.993, 9.68], [5.085, 2.867, 1.759], [7.704, 7.904, 2.781], [2.596, 10.553, 11.981], [9.234, 10.037, 12.744], [9.677, 5.309, 5.57]], "Se": [[0.252, 5.072, 13.418], [4.106, 5.439, 12.864], [2.129, 1.029, 6.648], [6.045, 2.138, 12.816], [10.025, 6.7, 2.769], [4.926, 2.851, 4.385], [8.019, 12.27, 13.357], [3.409, 9.528, 9.707], [3.962, 2.046, 9.476], [5.022, 10.874, 0.502], [9.663, 10.332, 3.867], [5.225, 5.782, 8.94], [12.413, 4.15, 2.623], [2.689, 2.586, 0.694], [7.556, 5.558, 11.741], [3.178, 14.018, 12.428], [0.131, 6.852, 3.907], [12.746, 7.578, 11.295], [7.313, 9.526, 11.156], [3.013, 5.962, 2.139], [6.571, 5.648, 3.285], [12.003, 5.972, 6.464], [3.684, 7.613, 5.572], [7.432, 7.66, 0.192], [10.287, 4.722, 13.927], [2.055, 9.45, 2.381], [10.731, 2.806, 5.483], [10.921, 11.137, 10.963], [2.176, 4.895, 7.362], [14.133, 3.268, 9.68], [5.741, 13.982, 6.437], [11.418, 12.51, 6.834], [12.27, 0.123, 10.47], [6.377, 13.461, 10.267], [2.408, 10.96, 6.309], [0.433, 7.81, 8.027], [13.867, 1.211, 0.748], [10.844, 8.775, 8.148], [5.618, 10.677, 4.169], [7.551, 7.713, 6.347]]}}, "structure_relaxed_by_dft": {"cubic_cell_side_angstrom": 14.365, "positions_angstrom": {"As": [[10.498, 13.86, 0.915], [13.57, 11.084, 3.655], [13.163, 11.476, 1.254], [3.572, 13.587, 3.614], [10.895, 14.049, 3.376], [8.974, 4.742, 8.244], [0.505, 7.688, 1.742], [8.68, 2.608, 2.59], [4.095, 7.854, 13.109], [7.244, 13.583, 2.638], [8.346, 0.721, 1.032], [9.318, 1.721, 10.89], [0.343, 11.883, 11.278], [11.621, 1.39, 14.209], [6.033, 10.645, 7.878], [13.879, 11.26, 9.091], [12.893, 0.566, 4.498], [1.434, 3.241, 3.683], [1.667, 8.371, 13.077], [0.303, 13.174, 4.343], [1.538, 13.679, 2.246]], "Ge": [[6.045, 11.05, 12.268], [2.893, 1.439, 4.498], [13.801, 2.126, 2.834], [11.367, 11.866, 4.404], [4.882, 0.765, 11.251], [7.352, 3.121, 11.165], [1.482, 10.007, 8.26], [0.756, 6.672, 11.486], [2.509, 4.862, 0.043], [11.383, 8.643, 3.262], [12.518, 12.799, 12.515], [10.784, 3.187, 1.344], [5.905, 3.459, 9.197], [4.485, 9.934, 6.079], [12.971, 8.921, 9.37], [7.354, 11.376, 1.198]], "Sb": [[11.516, 1.697, 7.894], [12.581, 8.907, 0.854], [8.892, 0.631, 8.44], [7.434, 2.888, 7.104], [1.425, 11.482, 0.694], [4.61, 12.885, 8.368], [12.944, 8.377, 5.451], [7.608, 6.938, 9.101], [5.576, 6.005, 5.987], [2.014, 4.639, 9.845], [4.985, 14.308, 1.483], [14.023, 1.703, 11.67], [7.836, 4.951, 14.339], [9.006, 1.113, 4.82], [1.47, 14.162, 10.435], [7.3, 12.012, 5.891], [4.463, 8.177, 1.406], [9.893, 11.381, 8.249], [0.448, 3.166, 6.267], [10.832, 3.7, 9.878], [5.101, 2.82, 1.864], [7.757, 7.753, 2.973], [2.649, 10.612, 11.999], [9.462, 10.466, 13.404], [9.791, 5.581, 5.742]], "Se": [[0.341, 5.078, 13.377], [4.174, 5.473, 12.823], [1.907, 1.029, 6.639], [5.948, 2.141, 12.839], [10.128, 6.621, 2.936], [4.82, 2.87, 4.466], [7.862, 12.592, 13.334], [3.389, 9.711, 9.641], [3.975, 2.031, 9.402], [5.036, 10.914, 0.361], [9.688, 10.336, 3.743], [5.221, 5.799, 9.137], [12.578, 4.132, 2.562], [2.744, 2.576, 0.654], [7.858, 5.363, 11.779], [3.175, 13.987, 12.413], [0.202, 6.936, 4.001], [12.857, 7.596, 11.36], [7.848, 9.319, 11.776], [3.148, 5.932, 2.058], [6.582, 5.577, 3.568], [12.2, 6.045, 6.519], [3.658, 7.759, 5.637], [7.434, 7.534, 0.376], [10.399, 4.931, 14.126], [2.072, 9.522, 2.321], [10.753, 2.977, 5.59], [11.045, 11.196, 11.455], [2.161, 4.918, 7.236], [14.271, 3.193, 9.52], [5.764, 14.136, 6.399], [11.68, 12.383, 6.717], [12.348, 0.035, 10.518], [6.386, 13.586, 10.234], [2.317, 11.041, 6.261], [0.407, 7.876, 8.065], [13.847, 1.012, 0.699], [10.799, 8.908, 8.262], [5.668, 10.722, 4.178], [7.408, 7.794, 6.597]]}}, "run_times": ["melt and quench on a learned NEP in LAMMPS, and an anneal on PET-MAD-S 1.6, 6 runs (98 to 102 atoms): 997 to 2,104 s each on 4 vCPUs (AMD EPYC).", "r²SCAN+rVV10 relaxation in VASP, 6 runs (98 to 102 atoms): 772 to 1,161 s each on 16 vCPUs (AMD EPYC, Intel Xeon).", "r²SCAN response to a field in VASP, with no result: 102 s on 16 vCPUs (AMD EPYC).", "r²SCAN+rVV10 elastic constants in VASP, 6 runs (98 to 102 atoms): 649 to 1,489 s each on 16 vCPUs (AMD EPYC, Intel Xeon).", "HSE06 levels in VASP, 4 runs (98 to 102 atoms): 158 to 280 s each on 16 vCPUs (AMD EPYC, Intel Xeon).", "r²SCAN optical spectrum in VASP, 4 runs (98 to 102 atoms): 364 to 783 s each on 16 vCPUs (AMD EPYC, Intel Xeon).", "r²SCAN response to a field in VASP, 3 runs (98 to 102 atoms): 1,506 to 2,687 s each on 16 vCPUs (AMD EPYC).", "r²SCAN+rVV10 force constants in VASP, 3 runs (98 to 102 atoms): 504 to 578 s each on 16 vCPUs (AMD EPYC, Intel Xeon)."]}